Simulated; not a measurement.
{"formula": "La3Ir2Zn4", "space_group": "C2/m", "property": "Mössbauer parameters", "of": {"nucleus": "193Ir"}, "method": {"name": "r²SCAN", "program": "dft", "known_error": "These runs use's own PAW data, which differ from the ground state's."}, "notes": ["Spin–orbit coupling is left out, which can move the gradients at and beside Ir. In our tests it moved some heavy elements' by next to nothing, and Bi's in Bi₂Se₃ by over half.", "Where the asymmetry is near 1, the signs and Vzz's axis say little."], "values": {"sites": {"Ir": {"isomer_shift_mm_per_s": 1.67, "quadrupole_splitting_mm_per_s": 4.9, "Vzz_1e21_V_per_m2": 27.8, "asymmetry": 0.97, "Vzz_axis": "at 80° to its shortest bond (to Zn)"}}}, "structure": {"cell": {"a": 11.528, "b": 4.24, "c": 8.695, "beta": 110.25}, "sites": [["La", "2a", 0, 0, 0], ["La", "4i", 0.3144, 0, 0.3524], ["Ir", "4i", 0.3884, 0, 0.7311], ["Zn", "4i", 0.0345, 0, 0.372], ["Zn", "4i", 0.2785, 0, 0.9438]], "relaxed_in": "r²SCAN", "starting_structure": "a calculated one from the Alexandria database"}, "ground_state": {"method": "r²SCAN", "program": "dft", "energy_above_hull_meV_per_atom": 18, "magnetic_order": "none"}, "notes_on_the_results": {"notes": ["The parameters are for atoms at rest. Velocities are for the γ ray of 73 keV. The splitting has the sign of eQVzz, for the ground level's tabulated quadrupole moment Q of +751 mb (Stone, IAEA, INDC(NDS)-0833, 2021).", "By Löwdin's projections in the DFT code, Ir's d orbitals hold 8.30 electrons, and dxy + dx²−y² − (dxz + dyz)/2 − dz² is 0.00, with z along the axis of Vzz. These counts move charge from anions to cations, so they compare only between sites with like neighbours, and to about 0.03 electron. A positive imbalance makes Vzz more positive, but uneven p orbitals, which aren't counted, often outweigh it.", "The isomer shift is against Ir metal, from the density at the nucleus by a straight line that is fitted to the measured shifts of 7 sites. So few sites make the known error itself unsure, and five of them are complex ions, which we calculated in salts of our own choice."]}, "run_times": {"this_property": ["r²SCAN single point with electric field gradients (9 atoms, 2,304 k-points): 79 s on 16 vCPUs (Intel Xeon).", "r²SCAN single point with electric field gradients on a coarser k-mesh as a check (9 atoms, 972 k-points): 2.6 min on 4 vCPUs (Intel Xeon).", "r²SCAN single point (9 atoms, 480 k-points): 19 s on 16 vCPUs (AMD EPYC).", "Together these used 36 vCPU-minutes."]}}